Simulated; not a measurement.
{"formula": "LaBi2TaO7", "space_group": "Imma", "property": "band gap under pressure", "method": {"name": "r²SCAN, from cells of slightly less and more volume with the shape and atoms relaxed, at 0 K", "program": "dft", "known_error": "In our tests of r²SCAN on nine mostly stiff crystals without moments, the gap's dE/d ln V was on average 1.0 eV from the measured one and its dE/dP 7 meV per GPa, though a soft crystal's error per GPa can be many times that."}, "notes": ["The slopes leave out spin–orbit coupling, which can change them.", "The remaining notes are on the crystal's structure and ground state.", "With spin–orbit coupling a gap in r²SCAN is usually too narrow, so it needn't be nearer the real one than the gap without."], "caution": "Some of these results are doubtful; see the notes after them.", "values": {"gap_slope_with_pressure_meV_per_GPa": 7.9, "gap_slope_with_log_volume_eV": -1.1, "least_direct_gap_slope_with_log_volume_eV": -0.54, "hydrostatic_bulk_modulus_GPa": 138}, "structure": {"cell": {"a": 7.674, "b": 7.787, "c": 11.022}, "sites": [["La", "4c", 0.25, 0.25, 0.25], ["Bi", "4a", 0, 0, 0], ["Bi", "4d", 0.25, 0.25, 0.75], ["Ta", "4b", 0, 0, 0.5], ["O", "4e", 0, 0.25, 0.1284], ["O", "4e", 0, 0.25, 0.4725], ["O", "4e", 0, 0.25, 0.869], ["O", "16j", 0.1905, 0.0115, 0.6233]], "relaxed_in": "r²SCAN", "starting_structure": "a calculated one from the Materials Project"}, "ground_state": {"method": "r²SCAN", "program": "dft", "energy_above_hull_meV_per_atom": 80, "band_gap_eV": 2.17, "band_gap_with_spin_orbit_eV": 1.51, "magnetic_order": "none"}, "notes_on_the_results": {"notes": ["With 2% less and more volume (steps of 0.02 in ln V), and the shape and atoms relaxed, the pressure changes by +2.89 and −2.64 GPa, which is a bulk modulus of 138 GPa. Each 1% of volume changes a by 0.55%, b by 0.12% and c by 0.33%.", "The r²SCAN gap changes by +20 meV when squeezed and by −24 meV when stretched, so dE/d ln V is −1.10 eV and dE/dP is 7.9 meV per GPa.", "The least direct gap changes by +8 meV when squeezed and by −13 meV when stretched, so its dE/d ln V is −0.54 eV and its dE/dP is 3.9 meV per GPa. The two sides differ, so that slope is rough.", "A slope of under 1 eV in the volume is within the method's error, so even its sign is unsure.", "The remaining notes are on the crystal's structure and ground state.", "Without spin–orbit coupling, a wide gap in r²SCAN of an oxide of Bi is typically within about 10% of the measured edge of absorption."]}, "run_times": {"this_property": ["r²SCAN relaxation in a fixed cell, 6 runs (22 atoms, 5×5×5 k-mesh): from 13 s (2 steps) to 28 s (3 steps) on 16 vCPUs, summing to 1.9 min.", "r²SCAN single point with band energies, 3 runs (22 atoms, 3×3×3 k-mesh, bands at 38 k-points): 5 to 11 s each on 16 vCPUs (AMD EPYC), summing to 25 s.", "Together these used 38 vCPU-minutes."]}}